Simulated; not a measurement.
{"step": "SiF(CH3)2* → SiFCH3* + CH3*", "face": "Mo(110)", "about": "Part of a network of reactions for the thermal atomic layer deposition of Mo on itself. The slab was cut from the crystal at rev-vdW-DF2's lattice (a = 3.149 Å), and is 6.7 Å thick, with its lowest 50% of atoms held. In rev-vdW-DF2's tests of this slab with Cl, CO and an adatom, a finer k-mesh than the energies' moved an energy of adsorption by up to 0.03 eV (1.5%), a wider cell (where the site was the same) by 0.02 eV (0.8%), and more held layers by 0.02 eV (0.9%), where the percentages are of those energies' mean size. ", "method": "Plane-wave PAW DFT in our DFT code. rev-vdW-DF2 made the structures and vibrations, from starts that learned potentials proposed, and r²SCAN+rVV10, optB88-vdW and RPBE are single points on those structures. optB88-vdW is close kin to rev-vdW-DF2, so their agreement shows little, and RPBE has no dispersion, so it binds large fragments too weakly. A star marks what is adsorbed. Each fragment is alone in its cell on a clean face, where a film that grows is crowded and rough. Energies are electronic, with no zero-point energy unless they say so. The slab is Mo64, with its lowest 32 atoms held, in a cell of 1.12 nm² by 25 Å, with a dipole correction. Its k-mesh is 2×2 shifted for structures and 3×3 for energies, which are extrapolated from a Gaussian smearing of 0.2 eV. Each energy had a search for lower electronic states. rev-vdW-DF2's also tested for a magnet, and the other methods have spin only where it found one. Wavenumbers are with the slab held still, so by the reduced mass the stretch of a bond to one of its atoms is too low, by up to about half where that atom is much the lighter. Reactants and products are each at their lowest found, and apart, from runs that aren't among those timed here. Atoms count as bonded within 1.22 times the sum of their covalent radii plus 0.1 Å, and hollows of different stacking aren't told apart.", "search": "The learned potential PET-MAD began 18 scans and 40 guesses with the bonds half made, and refined the lowest, which it also tried at 24 other places. Another learned potential climbed from 32 copies of the lowest tops. DFT tried 3 of the lowest paths, and a lower one may exist. Moves between sites and conformers are taken to be faster than the step. One calculator jumped between all these structures, which is the likely cause of any warning on its trajectory's energy.", "known_errors": ["Against 15 barriers of small molecules on Ru, Rh, Ir and NiAl, derived from measurements (three are those of functionals that match molecular beams, one of them RPBE), the mean absolute error was 0.41 eV (46% of the mean size) in rev-vdW-DF2, 0.50 (55%) in r²SCAN+rVV10, 0.35 (39%) in optB88-vdW and 0.16 (18%) in RPBE. On average rev-vdW-DF2 put the 7 from the gas 0.56 eV (77%) too low, the 5 splittings on the surface 0.29 eV (31%) too low and the 3 recombinations 0.28 eV (22%) too high. In rev-vdW-DF2, 29 differences between them of over 0.2 eV (0.87 on average) were 58% off, and 86% had the right sign. So rev-vdW-DF2 missed our pass mark (0.2 eV and 25%, with differences under 50% off and 85% right in sign). RPBE met it. Trends between faces are barely tested. No measured case had a halogen, a precursor or a large ligand, or was on Mo or a silicide.", "A random 162 steps were searched again on PET-MAD alone, about three times as hard and from another seed. In rev-vdW-DF2 its top was over 0.1 eV lower (about 14% of a typical barrier) in 24, and that much higher in 11. Only 10 of the lower ones were converged saddles that lead to the products, and those were at most 0.5 eV lower.", "As a test of the program alone, VASP made r²SCAN+rVV10 single points on the same structures for 1099 steps of smaller fragments without spin. Its barriers differed from our DFT code's by a mean 0.004 eV (0.6% of their mean size), and by at most 0.03."], "outcome": "The top is a saddle that was converged on DFT's forces, with a negative curvature along its mode. DFT relaxations from its two sides gave the structures before and after it. Those could stop at 0.05 eV/Å, so either may be a shelf and no true minimum.", "top_above_the_reactants_eV": {"rev-vdW-DF2": 0.5, "r²SCAN+rVV10": 0.52, "optB88-vdW": 0.56, "RPBE": 0.62, "range": "0.12 eV, 22% of their mean size (0.06 eV without RPBE)"}, "reaction_energy_eV": {"rev-vdW-DF2": -0.28, "r²SCAN+rVV10": -0.31, "optB88-vdW": -0.16, "RPBE": -0.12, "range": "0.19 eV, 87% of their mean size (0.15 eV without RPBE)", "signs": "agree"}, "rates": {"about": "By transition-state theory, at kT/h over the highest in free energy of the top and the two sides, with no tunnelling, diffusion or count of equivalent paths. Where two fragments meet, a constant is per site, and is to be multiplied by both coverages. The adsorbate's atoms vibrate harmonically on a rigid slab, with imaginary modes and those under 50 cm⁻¹ raised to that, which understates the entropy of what is loosely bound.", "°C": [200, 300, 400], "forward": {"rev-vdW-DF2_zero_point_change_to_the_top_eV": -0.06, "rev-vdW-DF2_prefactor_over_the_top_at_300_°C_per_s": "5.2e+12", "log10_rate_constant_per_s": {"rev-vdW-DF2": [8.0, 8.9, 9.5], "r²SCAN+rVV10": [7.8, 8.7, 9.3], "optB88-vdW": [7.3, 8.3, 9.0], "RPBE": [6.7, 7.8, 8.5], "range": [1.3, 1.1, 1.0], "range_without_RPBE": [0.7, 0.6, 0.5]}}, "backward": {"rev-vdW-DF2_zero_point_change_to_the_top_eV": 0.02, "rev-vdW-DF2_prefactor_over_the_top_at_300_°C_per_s": "8.1e+12", "log10_rate_constant_per_s": {"rev-vdW-DF2": [4.4, 5.9, 6.9], "r²SCAN+rVV10": [3.9, 5.5, 6.6], "optB88-vdW": [5.0, 6.4, 7.4], "RPBE": [4.7, 6.2, 7.2], "range": [1.1, 0.9, 0.8], "range_without_RPBE": [1.1, 0.9, 0.8]}}}, "in_rev-vdW-DF2": {"apart": {"SiF(CH3)2*": "C to 1 Mo; H to 1 Mo; Si to 3 Mo; F to 1 Mo", "CH3*": "C to 3 Mo", "SiFCH3*": "C to 1 Mo; Si to 3 Mo"}, "along_the_path": {"before": {"eV_against_the_top_on_the_structures_mesh": -0.46, "parting_C1–Si5_Å": 1.91, "bonded": "C to 1 Mo; H to 1 Mo; Si to 3 Mo; F to 1 Mo"}, "top": {"eV_against_the_top_on_the_structures_mesh": 0.0, "parting_C1–Si5_Å": 2.33, "bonded": "C to 2 Mo; H to 1 Mo; Si to 3 Mo; F to 1 Mo"}, "after": {"eV_against_the_top_on_the_structures_mesh": -0.42, "parting_C1–Si5_Å": 3.31, "bonded": "C to 3 Mo; H to 1 Mo; Si to 3 Mo; F to 1 Mo"}}, "at_the_top": {"bonds_to_the_slab_Å": {"C1–Mo(s)": [2.37, 2.58], "H4–Mo(s)": [2.06], "Si5–Mo(s)": [2.51, 2.59, 2.88], "F10–Mo(s)": [2.45]}, "own_bonds_Å": {"C1–H4": 1.15, "C1–Si5": 2.33, "Si5–C6": 1.88, "Si5–F10": 1.7}, "bader_charge_e": -0.59, "bader_charges_e": {"C1": -0.52, "Si5": 1.45, "C6": -0.72, "F10": -0.87}, "work_function_eV": {"clean": 4.84, "with_it": 4.31}, "d_band_centre_of_the_bonded_atoms_when_clean_eV": -0.21, "largest_move_of_a_slab_atom_Å": 0.07, "wavenumbers_cm-1": "178i 65 95 97 130 155 187 214 245 300 326 356 565 618 686 726 759 773 1173 1226 1347 1389 1403 1451 2441 2787 2873 2941 3020 3025", "structure_Å": "C1 0.00 0.00 2.06; H2 0.87 0.68 2.20; H3 -0.38 -0.06 3.10; H4 0.42 -1.07 2.00; Si5 -2.31 0.34 2.10; C6 -2.52 1.11 3.80; H7 -3.59 1.27 3.98; H8 -2.13 0.46 4.60; H9 -2.02 2.09 3.83; F10 -2.39 -1.32 2.44; Mo(s) -0.83 0.98 0.06; Mo(s) 0.15 -1.57 0.03; Mo(s) -3.57 1.01 0.03; Mo(s) -2.66 -1.63 0.02"}}, "run_times": ["a search for a fragment's poses with the learned potential PET-MAD (74 atoms): 312 s on 16 vCPUs (Intel Xeon).", "a search for a step's saddles with the learned potential PET-MAD (74 atoms): 941 s on 16 vCPUs (Intel Xeon).", "rev-vdW-DF2 search for a saddle and its ends in our DFT code, with the learned potential PET-MAD choosing the steps (74 atoms): 2,369 s on 16 vCPUs (Intel Xeon).", "rev-vdW-DF2 relaxation of a slab in our DFT code (64 atoms): 29 s on 16 vCPUs (AMD EPYC).", "rev-vdW-DF2 single point on a slab in our DFT code, with a search for lower electronic states, 3 runs (64 to 74 atoms): 20 to 362 s each on 16 vCPUs (AMD EPYC).", "r²SCAN+rVV10 single point on a slab in our DFT code, with a search for lower electronic states, 2 runs (64 to 74 atoms): 166 to 199 s each on 16 vCPUs (AMD EPYC).", "optB88-vdW single point on a slab in our DFT code, with a search for lower electronic states, 2 runs (64 to 74 atoms): 41 to 103 s each on 16 vCPUs (AMD EPYC, Intel Xeon).", "RPBE single point on a slab in our DFT code, with a search for lower electronic states, 2 runs (64 to 74 atoms): 45 to 200 s each on 16 vCPUs (AMD EPYC, Intel Xeon).", "searches for saddles and their ends with a learned potential, and not DFT (74 atoms): 20 s on one shared H100.", "rev-vdW-DF2 force constants of an adsorbate by finite differences in our DFT code, 2 runs (74 atoms): 410 to 478 s each on 16 vCPUs (AMD EPYC)."]}